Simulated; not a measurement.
{"formula": "Cu2BeGeTe4", "space_group": "I-4", "property": "electronic permittivity and Born charges", "method": {"name": "HSE06 perturbation theory, with the ions held, on the structure from r²SCAN+rVV10", "program": "dft", "known_error": "In our tests of HSE06 on 19 crystals without moments, the electronic permittivity was typically 2% from the measured one, and at worst 35% too low."}, "notes": ["The structure's stability wasn't tested in HSE06.", "The remaining notes are on the crystal's structure and ground state.", "r²SCAN+rVV10 puts Cu's and Ag's filled d levels too high, so such a compound's gap is typically 0.6 to 1.1 eV too narrow, and can close.", "With spin–orbit coupling a gap in r²SCAN+rVV10 is usually too narrow, so it needn't be nearer the real one than the gap without."], "caution": "Some of these results are doubtful; see the notes after them.", "values": {"electronic_permittivity": null, "refractive_index": null, "principal_refractive_indices": null, "birefringence": null, "reflectance_below_the_gap": null, "electronic_polarisability_Å3_per_formula_unit": null, "electronic_permittivity_tensor": null, "born_charges_e": null}, "structure": {"cell": {"a": 5.9, "c": 11.6}, "sites": [["Cu", "2a", 0, 0, 0], ["Cu", "2c", 0, 0.5, 0.25], ["Be", "2b", 0, 0, 0.5], ["Ge", "2d", 0, 0.5, 0.75], ["Te", "8g", 0.237, 0.2483, 0.3821]], "relaxed_in": "r²SCAN+rVV10", "starting_structure": "a calculated one, made by putting other elements into a structure from the Materials Project or the Crystallography Open Database and relaxing it with the learned potential PET-OMat"}, "ground_state": {"method": "r²SCAN+rVV10", "program": "dft", "energy_above_hull_meV_per_atom": 10, "magnetic_order": "none"}, "notes_on_the_results": {"notes": ["The numbers that follow are only as calculated, and are too unsure to count as results. The response to a field didn't converge with the k-points of our usual mesh, and no finer one was run.", "Electronic permittivity ε∞, with the ions held: 9.50 in the plane of a and b and 9.64 along c, with a mean of 9.55. Well below the gap and above the vibrations, the mean gives a refractive index of 3.090, and the birefringence is 0.022, with the higher index for a field along c.", "Born charges in e, as means over directions: Cu1 +0.68, Cu2 +0.73 (principal values +0.62, +0.62 and +0.94), Be +1.41, Ge +2.24, Te −1.26 (principal values −1.73, −1.29 and −0.77).", "Where the gap without exact exchange is narrow or closed, as it is here, HSE06's electronic permittivity can be far off.", "Spin–orbit coupling closes the gap in r²SCAN+rVV10, so these values, which leave it out, may be far off."]}, "run_times": {"this_property": ["HSE06 single point (8 atoms, 36 k-points): 57 s on 16 vCPUs (AMD EPYC).", "HSE06 DFPT permittivity and Born charges with their ground state (8 atoms, 36 k-points): 10 min on 16 vCPUs (AMD EPYC).", "Together these used 3.0 vCPU-hours."]}}